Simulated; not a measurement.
{"formula": "C15H12CoN6O3", "space_group": "P-1", "property": "surface energy and band edges", "of": {"face": "(1 1 0)", "terminations": ["H (out of C2ON3H5), with CH2 at 0.83 Å, OH2 (out of C2ON3H5) at 2.09 Å, CH (out of C2H) at 3.13 Å, H at 3.52 Å and H at 3.69 Å beneath it as cut", "N, with CN at 0.30 Å, C (out of C2H) at 0.47 Å, 4 C at 0.67 Å, C at 0.83 Å, C at 0.92 Å, CN at 1.03 Å, C at 1.20 Å, C2N3H3 (out of C2ON3H5) at 1.42 Å, H at 1.78 Å, CO at 1.91 Å, H at 2.12 Å, CH2 at 2.29 Å, Co at 2.53 Å, H at 2.95 Å, CO at 3.16 Å, H at 3.28 Å, C2ON3H4 (out of C2ON3H5) at 3.61 Å and C at 3.87 Å beneath it as cut"]}, "method": {"name": "r²SCAN+rVV10 on a slab", "program": "dft"}, "notes": ["The cut isn't flat, but goes round some atoms.", "The cut breaks 0.7 Co–N (2.04 Å) bonds per nm², besides 1.4 H···N (1.72 to 1.73 Å) hydrogen bonds, for the two new faces together.", "The slab's two sides differ, so its energy and stress are their means, and any pair of numbers is in the order of the terminations.", "The slab is bare and stoichiometric. A learned potential (PET-OMat) chose its cut.", "The remaining notes are on the crystal's structure and ground state.", "Without a U, the gap in r²SCAN+rVV10 of a compound with moments on an open d shell can be several times too narrow.", "r²SCAN+rVV10 can choose the wrong magnetic order, or give one to a crystal that really has none."], "caution": "Some of these results are doubtful; see the notes after them.", "structure": {"cell": {"a": 7.628, "b": 8.645, "c": 12.262, "alpha": 88.54, "beta": 82.25, "gamma": 87.67}, "sites": [["Co", "1a", 0, 0, 0], ["Co", "1g", 0, 0.5, 0.5], ["C", "2i", 0.032, 0.3635, 0.2635], ["C", "2i", 0.0842, 0.1523, 0.5755], ["C", "2i", 0.1271, 0.0175, 0.7423], ["C", "2i", 0.1628, 0.6967, 0.1024], ["C", "2i", 0.1549, 0.023, 0.6271], ["C", "2i", 0.2728, 0.9142, 0.5706], ["C", "2i", 0.3096, 0.2283, 0.9752], ["C", "2i", 0.3517, 0.9517, 0.2892], ["C", "2i", 0.3685, 0.8526, 0.4768], ["C", "2i", 0.3846, 0.4099, 0.3993], ["C", "2i", 0.3914, 0.7914, 0.5793], ["C", "2i", 0.4213, 0.8482, 0.3631], ["C", "2i", 0.4251, 0.6859, 0.7599], ["C", "2i", 0.4461, 0.2602, 0.6777], ["C", "2i", 0.4769, 0.6878, 0.646], ["O", "2i", 0.0668, 0.5445, 0.6529], ["O", "2i", 0.189, 0.8275, 0.0293], ["O", "2i", 0.1668, 0.1614, 0.0465], ["N", "2i", 0.0262, 0.2636, 0.5364], ["N", "2i", 0.1049, 0.0152, 0.8379], ["N", "2i", 0.266, 0.4877, 0.4386], ["N", "2i", 0.2962, 0.0375, 0.2267], ["N", "2i", 0.3334, 0.3492, 0.7088], ["N", "2i", 0.3758, 0.6875, 0.8536], ["H", "2i", 0.0762, 0.2567, 0.3022], ["H", "2i", 0.0678, 0.6193, 0.0754], ["H", "2i", 0.0509, 0.664, 0.7986], ["H", "2i", 0.155, 0.4749, 0.6826], ["H", "2i", 0.1484, 0.4233, 0.2242], ["H", "2i", 0.2129, 0.1195, 0.1133], ["H", "2i", 0.1129, 0.7384, 0.1842], ["H", "2i", 0.2891, 0.6332, 0.1053], ["H", "2i", 0.2598, 0.7884, 0.9615], ["H", "2i", 0.2546, 0.2859, 0.907], ["H", "2i", 0.3734, 0.312, 0.0204], ["H", "2i", 0.4075, 0.139, 0.9429]], "relaxed_in": "r²SCAN+rVV10", "starting_structure": "a measured one from the Crystallography Open Database", "slab": {"atoms": 222, "thickness_A": 17.4, "surface_cell": {"a": 11.29, "b": 12.26, "gamma": 94.1}}}, "values": {"mean_surface_energy_J_per_m2": null, "ionisation_energy_eV": null, "electron_affinity_eV": null}, "ground_state": {"method": "r²SCAN+rVV10", "program": "dft", "energy_above_hull_meV_per_atom": 384, "magnetic_order": "ferromagnetic", "kind_of_order_is_decided_in_this_method": false}, "notes_on_the_results": {"notes": ["As cut, the slab seems to have an electric field inside, from a polar cut or from charge that passes between its sides, and it wasn't relaxed. Another termination of this face needn't have one. Such a field tilts a slab's levels, and makes its energy depend on its thickness. So its figures are unreliable, and none is given as a value.", "The remaining notes are on the crystal's structure and ground state.", "Its volume ends 6% smaller than in the measured structure from which it began. The calculation leaves out thermal and zero-point expansion.", "The magnetic order is undecided, since the lowest states are too close to rank with confidence. The spins lie 7.4 Å or more apart and hardly couple, so they would be paramagnetic at all but the lowest temperatures."], "on_the_method": {"known_error": "None applies, since it gives no value."}}, "run_times": {"this_property": ["The learned potential PET-OMat, first guess at the structure, which DFT may not use (74 atoms): 64 s on 4 vCPUs (AMD EPYC).", "The learned potential PET-OMat, screening and relaxations of candidate slabs, 10 runs: from 8 s (at most 96 atoms) to 25 min (at most 200 atoms, 10 faces) on 16 vCPUs, summing to 72 min.", "r²SCAN+rVV10 relaxation in a fixed cell, 5 runs (spin-polarised, cell with vacuum): from 4.2 min (148 atoms, 4 k-points, 14 steps) to 29 min (222 atoms, 6 k-points, 25 steps) on 16 vCPUs, summing to 52 min.", "r²SCAN+rVV10 single point, 15 runs (spin-polarised): from 46 s (74 atoms, 20 k-points) to 13 min (74 atoms, 320 k-points) on 16 vCPUs, summing to 65 min.", "r²SCAN+rVV10 single point, 2 runs (222 atoms, spin-polarised, cell with vacuum): 18 min (40 k-points) and 19 min (25 k-points) on 32 vCPUs (Intel Xeon).", "r²SCAN+rVV10 single point with band energies, 3 runs (spin-polarised): from 25 s (74 atoms, 12 k-points, bands at 1 k-point) to 12 min (222 atoms, 8 k-points, bands at 17 k-points, cell with vacuum) on 16 vCPUs, summing to 18 min.", "HSE06 single point with band energies (74 atoms, 12 k-points, bands at 2 k-points, spin-polarised): 1.8 min on 32 vCPUs (AMD EPYC).", "HSE06 single point (148 atoms, 4 k-points, spin-polarised, cell with vacuum): 22 min on 16 vCPUs (Intel Xeon).", "Together these used 82 vCPU-hours.", "These runs were for 5 cuts of its faces together."]}}